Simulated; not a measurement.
{"property": "core-level binding energies and their shifts (XPS)", "surface": "bare CoSi₂(111), ending in a Si–Co–Si trilayer", "species": "SiF4 (silicon tetrafluoride), after a reaction on the surface. It is split into F3Si (bonded to the surface's Co) and F (bonded to the surface's Si). Within the adsorbate 1 Si–F bond opened.", "structure_from": "r²SCAN+rVV10 in our DFT code relaxed it, after a search with a learned potential. That search was for the whole adsorbate and met this product on the way, so other products may lie lower, and the barrier to it wasn't calculated. In that functional it lies at -0.83 eV from the clean slab and the free adsorbate.", "series": ["Core levels of the products of the adsorption of the compounds SiX4 on bare CoSi₂(111), ending in a Si–Co–Si trilayer, changing the ligands", "Core levels of the products of the adsorption of the compounds MF4 on bare CoSi₂(111), ending in a Si–Co–Si trilayer, changing the central atom M", "Core levels of the products of the adsorption of SiF4 on bare silicides and aluminides, changing the compound"], "slab": "The slab was cut from the bulk crystal, with 3 Si–Co–Si trilayers. The lowest is held at the bulk's places. Here its cell has 55 Si, 27 Co and 4 F in all, on 1.10 nm², which makes 0.91 of the added species per nm².", "definition": "A binding energy is the energy that takes one electron out of that atom's core shell, with the other electrons relaxed and the nuclei held, as in the main line of an X-ray photoelectron spectrum (XPS). It counts from the Fermi level. For a shift from a gas, the clean face's work function is added. A shift is this line less the other, so that a positive one is a higher binding energy. Its initial-state part is the change in the depth of the shell's Kohn–Sham level without a hole, and its final-state part is the rest, which is negative where the hole is better screened. Satellites, multiplets and vibrations are left out.", "method": "Plane-wave PAW DFT in VASP 6.6.1, in r²SCAN, RPBE and PBEsol, all on that one structure, with a cutoff of 450 eV, real-space projectors, Gaussian smearing of 0.15 eV, a shifted 3×3 mesh, and the Coulomb kernel cut off across the vacuum. The PAW files are Si_GW, Co and F. Each energy is the difference of two self-consistent total energies, with and without the hole (ΔSCF). The hole is spherical and has no spin, and the rest of the core is frozen. The runs have no spin. The electron goes to the Fermi level. Our own classical correction, for a charge and its mirror image with the calculated dipole, takes out the repulsion of the hole's periodic images. Charges are Bader's, from critic2, and count the hole's own. They're only a rough guide to a shift, since a hole makes its atom's basin swell, and the border between two atoms of one element moves easily. So a species' gain of Bader electrons overstates what the hole draws from the slab, most of all where its atom is bonded to the surface. A bond here is a distance within about 0.4 Å of the sum of two covalent radii.", "scale": "The calculation gives only differences, so each functional is made to match one measured line of each element, which no shift depends on: Si 2p3/2 at 107.1 eV in SiH4 gas (our estimate from the 107.3 eV that Ozaki et al., 2016 give for Si 2p, which we take for the doublet's centre); F 1s at 694.31 eV in HF gas (as given by Beach, 1985); Co 2p3/2 at 778.06 eV from the Fermi level in CoTe₂ (as given by Shelke et al., 2025).", "known_errors": "Our lab check was on faces of metals, clean and with atoms or small molecules. r²SCAN missed 19 measured shifts of the substrate's own top atoms by 0.07 eV on average, or 20% of their mean size (RPBE by 0.06 eV and PBEsol by 0.06 eV), and by 0.1 at most, and had the right sign in 15 of the 15 of 0.2 eV or more. It missed 34 binding energies by 0.20 eV on average, or 0.05% (RPBE by 0.26 eV and PBEsol by 0.27 eV), and by 0.7 at most. In a change of those from one species or surface to another it missed by 0.29 eV, or 23% of the changes' mean size. That met our own marks. It had no case like this one, with such a species on this sort of substrate, so these values' errors may be larger. The scale of Co is set in a metallic crystal, and carries over to other materials less well. On such scales r²SCAN's binding energies of gases were off from measurements by -0.1 to +0.1 eV for Sn, -1.2 to -0.3 eV for Ti, -1.1 to -0.3 eV for Cr, +0.3 to +0.4 eV for Fe and +0.2 to +0.9 eV for Co (at most 0.3%), and no other element was tested. A distance between such a line and another element's has that error too, and shifts between like compounds should be surer. On the molecules by which we chose the PAW files, r²SCAN's shifts differed on average from those of all-electron PySCF, whose whole core relaxes, by 0.18 eV for Si (7%; 6 molecules; 0.11 eV in the final-state part alone), 0.03 eV for F (3%; 8 molecules; 0.01 eV in the final-state part alone) and 0.04 eV for Co (5%; 2 molecules; 0.17 eV in the final-state part alone). In tests on Al, Cu or Ru, a line moved by 0.02 eV on average and 0.07 at most with the holes twice as far apart, at the same coverage (6 holes, in PBEsol); by 0.01 eV on average and 0.02 at most with a finer k-mesh (6 holes, in PBEsol); by 0.04 eV on average and 0.14 at most with a cutoff of 600 eV and exact projectors (6 holes, in r²SCAN). At the top of a tall species the holes' distance moved one by 0.11 eV. No thicker slab of a metal was tested. No shift of a surface species from a free molecule was checked against measurements, and such a one also has the error of the face's vacuum level. The lines are for this coverage, and include the field of the species in the other cells. In three PBEsol tests outside metals, a quarter of the coverage moved a line by 0.14 to 0.37 eV, or 14 to 27% of the species' change to the vacuum level. A line also depends on its structure: bonds 0.02 Å shorter moved one molecule's Hf 4f by 0.22 eV.", "substrate": {"about": "Its own lines are of a hole in a supercell of 81 atoms of the bulk crystal, at the slab's calculated lattice. The scales' crystals have lattices of their own, so even a pure metal's line can differ a little from the one that sets its scale.", "binding_energy_eV": {"Co 2p3/2": {"r²SCAN": 778.54, "RPBE": 778.61, "PBEsol": 778.59}, "Si 2p3/2": {"r²SCAN": 99.39, "RPBE": 99.5, "PBEsol": 99.58}}, "clean_face's_work_function_eV": {"r²SCAN": 5.29, "RPBE": 5.06, "PBEsol": 5.2}, "work_function_with_the_species_in_r²SCAN_eV": 6.03}, "lines": [{"line": "Si 2p3/2", "atom": "Si1", "which_is": "Si in F3Si, bonded to 3 F, and to Co of the surface", "atoms_like_it_with_itself": 1, "bond_lengths_ang": {"F": [1.59, 1.59, 1.6], "surface Co": [2.29]}, "height_over_the_clean_face's_outermost_heavy_atom_ang": 1.9, "binding_energy_eV": {"r²SCAN": 101.44, "RPBE": 101.4, "PBEsol": 101.4}, "shifts": [{"from": "the substrate's own line", "eV": {"r²SCAN": 2.06, "RPBE": 1.9, "PBEsol": 1.82}, "initial-state_part_in_r²SCAN_eV": 0.61, "final-state_part_in_r²SCAN_eV": 1.45}, {"from": "free SiF4's Si bonded to 4 F", "eV": {"r²SCAN": -5.14, "RPBE": -5.09, "PBEsol": -5.0}, "initial-state_part_in_r²SCAN_eV": -1.44, "final-state_part_in_r²SCAN_eV": -3.7}], "in_r²SCAN": {"bader_charge_without_and_with_the_hole_e": [2.48, 2.28], "species'_gain_of_bader_electrons_with_the_hole": 0.94, "correction_for_the_hole's_images_already_included_eV": -0.04}}, {"line": "F 1s", "atom": "F2", "which_is": "F, bonded to Si of the surface", "atoms_like_it_with_itself": 1, "bond_lengths_ang": {"surface Si": [1.61]}, "height_over_the_clean_face's_outermost_heavy_atom_ang": 1.5, "binding_energy_eV": {"r²SCAN": 684.4, "RPBE": 684.38, "PBEsol": 684.48}, "shifts": [{"from": "free SiF4's F bonded to Si", "eV": {"r²SCAN": -4.87, "RPBE": -4.9, "PBEsol": -4.85}, "initial-state_part_in_r²SCAN_eV": -1.05, "final-state_part_in_r²SCAN_eV": -3.82}], "in_r²SCAN": {"bader_charge_without_and_with_the_hole_e": [-0.85, -0.08], "species'_gain_of_bader_electrons_with_the_hole": 0.3, "correction_for_the_hole's_images_already_included_eV": -0.02}}, {"line": "F 1s", "atom": "F3", "which_is": "F in F3Si, bonded to Si", "atoms_like_it_with_itself": 3, "bond_lengths_ang": {"Si": [1.59]}, "height_over_the_clean_face's_outermost_heavy_atom_ang": 2.6, "binding_energy_eV": {"r²SCAN": 685.07, "RPBE": 685.03, "PBEsol": 685.12}, "shifts": [{"from": "free SiF4's F bonded to Si", "eV": {"r²SCAN": -4.21, "RPBE": -4.25, "PBEsol": -4.2}, "initial-state_part_in_r²SCAN_eV": -1.42, "final-state_part_in_r²SCAN_eV": -2.79}], "in_r²SCAN": {"bader_charge_without_and_with_the_hole_e": [-0.84, -0.04], "species'_gain_of_bader_electrons_with_the_hole": 0.54, "correction_for_the_hole's_images_already_included_eV": -0.1}}, {"line": "Co 2p3/2", "atom": "Co4", "which_is": "surface Co bonded to 7 Si, and to Si of the species", "atoms_like_it_with_itself": 1, "bond_lengths_ang": {"Si": "2.25 to 2.46", "species Si": [2.29]}, "height_over_the_clean_face's_outermost_heavy_atom_ang": -0.4, "binding_energy_eV": {"r²SCAN": 778.68, "RPBE": 778.71, "PBEsol": 778.7}, "shifts": [{"from": "the substrate's own line", "eV": {"r²SCAN": 0.14, "RPBE": 0.11, "PBEsol": 0.11}, "initial-state_part_in_r²SCAN_eV": 0.22, "final-state_part_in_r²SCAN_eV": -0.08}], "in_r²SCAN": {"bader_charge_without_and_with_the_hole_e": [-1.12, -0.83], "correction_for_the_hole's_images_already_included_eV": 0.0}}, {"line": "Si 2p3/2", "atom": "Si5", "which_is": "surface Si bonded to 3 Co and 3 Si, and to F of the species", "atoms_like_it_with_itself": 1, "bond_lengths_ang": {"Co": [2.27, 2.31, 2.32], "Si": [2.57, 2.61, 2.61], "species F": [1.61]}, "height_over_the_clean_face's_outermost_heavy_atom_ang": 0.0, "binding_energy_eV": {"r²SCAN": 99.8, "RPBE": 99.86, "PBEsol": 99.93}, "shifts": [{"from": "the substrate's own line", "eV": {"r²SCAN": 0.41, "RPBE": 0.37, "PBEsol": 0.35}, "initial-state_part_in_r²SCAN_eV": 0.25, "final-state_part_in_r²SCAN_eV": 0.16}], "in_r²SCAN": {"bader_charge_without_and_with_the_hole_e": [1.22, 0.43], "correction_for_the_hole's_images_already_included_eV": 0.0}}], "agreement_of_the_functionals": {"shifts_whose_sign_they_agree_on": 6, "shifts_whose_sign_they_disagree_on": 0, "their_mean_span": "0.10 eV, or 3% of the shifts' mean size"}, "clean_face's_top_atoms'_binding_energies_in_r²SCAN_eV": ["Si bonded to 3 Co and 3 Si, 0.0 Å deep: 98.54", "Co bonded to 7 Si, 0.7 Å deep: 778.24", "Si bonded to 4 Co and 3 Si, 1.4 Å deep: 99.23", "Si bonded to 4 Co, 2.9 Å deep: 99.33"], "structure": {"about": "In Å, with z along the outward normal. The atoms with lines are numbered, and the rest of the species and the slab's nearest atoms follow.", "cell_ang": [[11.259, 0.0, 0.0], [-5.629, 9.75, 0.0], [0.0, 0.0, 21.0]], "atoms": ["Si1 0.00 0.00 0.00", "F2 -2.50 -1.44 -0.33", "F3 0.06 -1.42 0.71", "Co4 -0.15 -0.08 -2.28", "Si5 -2.08 -1.20 -1.87", "F -1.21 0.76 0.71", "F 1.29 0.75 0.57", "Si 1.78 -1.19 -1.89", "Si -0.15 2.14 -1.89", "Co -3.91 -0.07 -2.71", "Co -2.01 -3.36 -2.70", "Si -1.98 1.00 -3.27", "Si -0.13 -2.22 -3.27", "Si 1.70 0.98 -3.32", "Si -0.17 -0.10 -4.74", "Si -3.91 -2.26 -3.33"]}, "run_times": ["the ground state of a slab in VASP, in PBEsol and then RPBE and then r²SCAN (86 atoms): 2,194 s on 16 vCPUs (AMD EPYC).", "a core hole of a slab in VASP, in PBEsol and then RPBE and then r²SCAN, 5 runs (86 atoms): 1,032 to 2,268 s each on 16 vCPUs (AMD EPYC, Intel Xeon)."]}